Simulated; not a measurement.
{"formula": "Ca3TeO6", "space_group": "P2_1/c", "property": "point defect", "of": {"defect": "La on Ca's site", "site": ["Ca", "4e", 0.2288, 0.0549, 0.745]}, "method": {"name": "r²SCAN supercell at one k-point, searched from several starting structures in PBEsol, corrected for its size, and set against HSE06's band edges", "program": "VASP 6.6.1, with our DFT code for the band edges and the permittivity, and pydefect 0.10.1 for the correction", "known_error": "Twenty donors' levels were 0.15 eV from measured ones on average, but the seven deeper than 0.1 eV were 0.4 off and the worst 1.4; formation energies were 0.5 eV off for Schottky and Frenkel pairs, nearly all in halides, and a like calculation of neutral oxygen vacancies was 0.8 eV off."}, "notes": ["Charges from +1 to −1 were calculated, in a supercell of 80 atoms whose images lie 11.1 Å apart. There, at one mean-value k-point, away from Γ, VASP relaxed twelve defect structures with PBEsol, and then, with r²SCAN, the best at each charge that the defect held. A relaxation stops, often at its first step in the second functional, once it is predicted to gain under 4 meV more in the first or 8 meV in the second, and that gain is counted. One that runs out of steps may have up to 50 meV left. The size correction (after Kumagai and Oba) uses a static permittivity of 11.5 to 17.8 by axis. Of two sites it is on the one that is lowest at a charge of +1, by 0.63 eV in PBEsol. Its other charges were started only there, and on another site its levels may differ.", "Only the nearest neighbours are listed, so longer bonds may be left out.", "The remaining notes are on the crystal's structure and ground state.", "The gap in r²SCAN is typically 20 to 30% too narrow, by our tests."], "caution": "Some of these results are doubtful; see the notes after them.", "structure": {"cell": {"a": 5.566, "b": 5.812, "c": 9.742, "beta": 124.55}, "sites": [["Ca", "2a", 0, 0, 0], ["Ca", "4e", 0.2288, 0.0549, 0.745], ["Te", "2d", 0.5, 0, 0.5], ["O", "4e", 0.1689, 0.1784, 0.4505], ["O", "4e", 0.26, 0.7258, 0.43], ["O", "4e", 0.3885, 0.0542, 0.2752]], "relaxed_in": "r²SCAN", "starting_structure": "a calculated one from the Materials Project"}, "values": {"stable_charges": null, "transition_levels": null, "formation_energy_with_fermi_level_at_valence_band_top_eV": null, "formation_energy_with_fermi_level_in_mid_gap_eV": null}, "ground_state": {"method": "r²SCAN", "program": "our DFT code", "energy_above_hull_meV_per_atom": 0, "magnetic_order": "none"}, "notes_on_the_results": {"notes": ["The band edges are HSE06's, by our DFT code, 5.5 eV apart. Aligned by the mean electrostatic potential, HSE06's valence-band top lies 0.82 eV below r²SCAN's, and its conduction-band bottom 0.32 eV above r²SCAN's, whose gap is 4.31 eV with the supercell's settings. These values leave out spin–orbit coupling, which hardly changes the ground state's gap. Unless it is said below, a deep level stays put while those edges move, so its depth changes by that edge's shift.", "The defect's levels aren't settled, since at a charge of 0 and −1 a run didn't finish or didn't settle.", "The study goes on without counting those runs of the defect, so none of the numbers below is settled. As the Fermi level rises through the gap, the defect's charge goes from +1 to 0, then −1. (+1/0) lies 4.02 eV above the valence-band top and 1.43 eV below the conduction-band bottom: its electron traps itself on and around one Te (one with 6 O neighbours). That comes from the closed shell's own orbital, counted from the band edge, which avoids the self-interaction that spreads such a carrier. This level moves with that edge, so HSE06's shift is no part of its depth. In our tests an electron that spreads this far over its neighbours came out up to 1 eV deeper than in HSE06, where that charge often wasn't stable. (0/−1) isn't settled: it comes out 4.94 eV above the valence-band top and 0.51 eV below the conduction-band bottom, but would move towards the trapped electron's level by as much as that one is too deep. The crossing (+1/−1) doesn't depend on that, and lies 4.48 eV above the valence-band top. A missing state could only deepen the donor level.", "At a charge of +1, it has 8 O at 2.39 to 2.83 Å, where Ca had 8 O at 2.34 to 2.98 Å. At a charge of −1, it has 8 O at 2.33 to 2.84 Å, where Ca had 7 O at 2.34 to 2.79 Å. At a charge of 0 the defect has the trapped electron. 27% of its orbital is on one Te, with 63% in all on six O nearby. The Te's 6 bonds to O, of 1.91 to 1.95 Å, lengthen by between 0.09 and 0.15 Å.", "Formation energy, not settled: −0.04 eV with the Fermi level in mid-gap (−2.77 eV at the valence-band top and 0.74 eV at the conduction-band bottom), under the conditions of growth that favour the defect most, with chemical potentials, counted from the elements at 0 K, of −6.15 eV for La and −4.52 eV for Ca, in equilibrium with elemental Te and solid La₆TeO₁₂ (structure by analogy). Where the energy is below zero, the defect would form until it had moved the Fermi level.", "At a charge of 0 the defect can capture a hole from the valence-band top, which frees 4.02 eV. Its luminescence isn't settled, since its levels aren't, so these numbers are only for information. The atoms then move, by 1.6 amu^½ Å in mass-weighted distance, and give 1.47 eV to phonons, so the emission peaks at 2.55 eV. Of that relaxation, 0.35 eV is the correction for the cell's size, mostly for the ions' polarisation beyond it. The motion and its forces are only those within the cell. By the forces that set off that motion, the phonons' mean energy is 74 meV, and so the Huang–Rhys factor is 20. That makes the band 0.78 eV wide at half its height in the cold, and 0.82 eV at 300 K. The two states' parabolas cross 1.1 eV up, which is the classical barrier to capture without light. Any error in HSE06's gap passes into these energies.", "At a charge of 0 and −1 at least one starting structure didn't settle, or rearranged the whole cell, and is left out. Where La has a partly filled d or f shell, its levels are less sure, since r²SCAN misplaces such a shell.", "Another form of this crystal is 2 meV per atom lower, so this one may be unstable to a distortion that this supercell can't hold."]}, "run_times": {"this_property": ["Our DFT code, r²SCAN single point (20 atoms, 36 k-points): 16 s on 4 vCPUs (AMD EPYC).", "Our DFT code, HSE06 single point with band energies (20 atoms, 24 k-points, bands at 5 k-points): 96 s on 16 vCPUs (AMD EPYC).", "Our DFT code, r²SCAN single point with band energies (20 atoms, 72 k-points, bands at 4 k-points): 18 s on 4 vCPUs (AMD EPYC).", "Our DFT code, r²SCAN DFPT Γ-point phonons, permittivity and Born charges with their ground state (20 atoms, 36 k-points, further k-points of its own for the field's response): 42 s on 16 vCPUs (AMD EPYC).", "pydefect, finite-size charge corrections, 16 runs: 2 to 3 s each on 4 vCPUs, summing to 40 s.", "Its runs, timed or not, include those on the perfect crystal, and any on an element, but not those behind its hull of competing phases."]}}